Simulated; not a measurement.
{"formula": "MnTiWO6", "space_group": "P-31c", "property": "band gap", "method": {"name": "HSE06, without phonons or spin–orbit coupling, but for the values that name the coupling", "program": "dft", "known_error": "In our tests on 44 magnetic insulators of 3d metals, HSE06 missed the measured gap, mostly an edge of absorption, by 0.7 eV on average, and was usually too wide."}, "notes": ["Excitations within a partly filled d shell can absorb light far below this gap.", "That is with the moments along c, and is only an estimate, since a magnet's band edges may be other states in the two methods.", "The remaining notes are on the crystal's structure and ground state.", "r²SCAN+U can choose the wrong magnetic order, or give one to a crystal that really has none."], "values": {"band_gap_eV": 3.3, "gap_type": "direct", "valence_top_at": "M", "conduction_bottom_at": "M", "least_direct_gap_eV": 3.3, "band_gap_with_spin_orbit_eV": 3.25, "sizes_of_the_largest_moments_within_atomic_spheres_μB": {"Mn": 4.3}}, "structure": {"cell": {"a": 5.079, "c": 9.189}, "sites": [["Mn", "2b", 0, 0, 0], ["Ti", "2c", "1/3", "2/3", 0.25], ["W", "2d", "2/3", "1/3", 0.25], ["O", "12i", 0.006, 0.3613, 0.6363]], "relaxed_in": "r²SCAN+U (U = 1.7 eV on Mn, 1.4 eV on Ti and 3 eV on W)", "starting_structure": "a calculated one from the Alexandria database"}, "ground_state": {"method": "r²SCAN+U", "program": "dft", "energy_above_hull_meV_per_atom": 61, "band_gap_eV": 2.48, "band_gap_with_spin_orbit_eV": 2.43, "magnetic_order": "antiferromagnetic"}, "notes_on_the_results": {"notes": ["The gap with spin–orbit coupling is HSE06's, less the 0.05 eV that the coupling takes from the gap in r²SCAN+U on this structure."]}, "run_times": {"this_property": ["HSE06 single point with band energies (18 atoms, 48 k-points, bands at 3 k-points, spin-polarised): 47 s on 16 vCPUs (AMD EPYC)."]}}